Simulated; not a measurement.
{"formula": "Sr2ZrPd3Sb4", "space_group": "P-4m2", "property": "electric field gradients and quadrupole couplings", "method": {"name": "r²SCAN", "program": "our DFT code", "known_error": "In our tests on 74 crystals, 83 quadrupole couplings of various elements lay typically 10% from the measured ones, and within 25% four times in five, though small ones can be far off."}, "notes": ["The gradients are for atoms at rest. Vzz is the tensor's principal value of largest size. A coupling is the size of eQVzz/h, for the isotope's tabulated quadrupole moment Q (Stone, IAEA, INDC(NDS)-0833, 2021). A site's number counts its element's sites in the structure's order.", "Spin–orbit coupling is left out, which can move the gradients at and beside Sb. In our tests it moved some heavy elements' by next to nothing, and Bi's in Bi₂Se₃ by over half."], "caution": "Some of these results are doubtful; see the notes after them.", "values": {"sites": {"Sr": {"Vzz_1e21_V_per_m2": 1.26, "asymmetry": 0.58, "isotope": "87Sr", "quadrupole_coupling_size_MHz": 9.28, "highest_NQR_line_MHz": 1.5}, "Zr": {"Vzz_1e21_V_per_m2": 1.95, "asymmetry": 0.0, "isotope": "91Zr", "quadrupole_coupling_size_MHz": 8.29, "highest_NQR_line_MHz": 2.49}, "Pd1": {"Vzz_1e21_V_per_m2": 3.06, "asymmetry": 0.0, "isotope": "105Pd", "quadrupole_coupling_size_MHz": 48.8, "highest_NQR_line_MHz": 14.6}, "Pd2": {"Vzz_1e21_V_per_m2": -2.58, "asymmetry": 0.14, "isotope": "105Pd", "quadrupole_coupling_size_MHz": 41.2, "highest_NQR_line_MHz": 12.3}, "Sb1": {"Vzz_1e21_V_per_m2": -22.2, "asymmetry": 0.0, "Vzz_axis": "along c", "isotope": "121Sb", "quadrupole_coupling_size_MHz": 291, "highest_NQR_line_MHz": 87.3}, "Sb2": {"Vzz_1e21_V_per_m2": -24.8, "asymmetry": 0.0, "Vzz_axis": "along c", "isotope": "121Sb", "quadrupole_coupling_size_MHz": 325, "highest_NQR_line_MHz": 97.6}, "Sb3": {"Vzz_1e21_V_per_m2": 15.5, "asymmetry": 0.91, "Vzz_axis": "at right angles to c", "isotope": "121Sb", "quadrupole_coupling_size_MHz": 203, "highest_NQR_line_MHz": 54.4}}}, "structure": {"cell": {"a": 4.593, "c": 11.658}, "sites": [["Sr", "2g", 0, 0.5, 0.2659], ["Zr", "1a", 0, 0, 0], ["Pd", "1b", 0.5, 0.5, 0], ["Pd", "2g", 0, 0.5, 0.6263], ["Sb", "1c", 0.5, 0.5, 0.5], ["Sb", "1d", 0, 0, 0.5], ["Sb", "2g", 0, 0.5, 0.8575]], "relaxed_in": "r²SCAN", "starting_structure": "a calculated one from the Alexandria database"}, "ground_state": {"method": "r²SCAN", "program": "our DFT code", "energy_above_hull_meV_per_atom": 59, "magnetic_order": "none"}, "notes_on_the_results": {"notes": ["By Löwdin's projections, Sb1's p orbital along the axis of Vzz holds 1.31 electrons, and the two across it 1.05 each on average; Sb2's p orbital along the axis of Vzz holds 1.32 electrons, and the two across it 1.03 each on average; Sb3's p orbital along the axis of Vzz holds 1.22 electrons, and the two across it 1.28 each on average. These counts move charge from anions to cations, so they compare only between sites with like neighbours, and to about 0.03 electron. In our tests such counts followed large changes of a gradient, but not always those of about 10%.", "The gradient at Pd1 and Pd2 is what is left of large parts that cancel. In our repeats of gradients over 0.3 × 10²¹ V/m² that passed our other checks, our DFT code's and VASP's sizes differed by over a quarter at 3 of 36 sites of Pd and 12 of 55 of Pt.", "At Sr, Zr, Pd1 and Pd2, a coarser mesh of k-points may change the gradient by up to a quarter, or by 0.04 × 10²¹ V/m² where it is small.", "Where the asymmetry is near 1, Vzz's sign and axis say little."]}, "run_times": {"this_property": ["Our DFT code, r²SCAN single point with electric field gradients, 2 runs (10 atoms): 19 s (768 k-points) and 31 s (1,620 k-points) on 16 vCPUs (AMD EPYC).", "Our DFT code, r²SCAN single point (10 atoms, 384 k-points): 51 s on 4 vCPUs (AMD EPYC).", "Together these used 17 vCPU-minutes."]}}